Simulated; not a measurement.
{"formula": "Cs3NbPoS3", "space_group": "R3m", "property": "refractive index and optical absorption", "method": {"name": "r²SCAN+rVV10 by independent particles, moved to HSE06's gap, without excitons, local fields, phonons or spin–orbit coupling", "program": "dft", "known_error": "In our tests on 54 crystals with direct gaps over 1.2 eV, it missed the refractive index measured below the gap by 3% on average, while Abbe numbers were about a quarter too high, and absorption near the edge was often only half the measured."}, "notes": ["If p, d or f levels of Po form a band edge, spin–orbit coupling mixes them, which can brighten a weak or forbidden transition, though not one that parity forbids.", "The onsets share the error of HSE06's gap. We have no test against measurement on compounds of Po or At, and in our tests on 56 of Tl, Pb or Bi, HSE06 without spin–orbit coupling missed the measured gap by 0.5 eV on average, and was usually too wide.", "Coordinates of k are in the reciprocal axes of the conventional cell.", "The remaining notes are on the crystal's structure and ground state.", "Nearly all the compounds of Po from which the hull is built are copies of like elements' compounds, so a missing competing phase is likelier than usual.", "Without spin–orbit coupling, the gap in r²SCAN+rVV10 of a compound of Pb, Bi or Po can be far wider than the real one, as it is in PbTe and Bi₂Te₃.", "With spin–orbit coupling a gap in r²SCAN+rVV10 is usually too narrow, so it needn't be nearer the real one than the gap without."], "caution": "Some of these results are doubtful; see the notes after them.", "structure": {"cell": {"a": 11.386, "c": 8.463}, "sites": [["Cs", "9b", 0.145, 0.855, 0], ["Nb", "3a", 0, 0, 0.6252], ["Po", "3a", 0, 0, 0.2989], ["S", "9b", 0.225, 0.775, 0.3813]], "relaxed_in": "r²SCAN+rVV10", "starting_structure": "a guess, made by putting other elements into another crystal's structure, with its cell estimated from like compounds, by learned potentials and a fit to DFT's volumes"}, "values": {"refractive_index_at_long_wavelengths": 2.13, "electronic_permittivity": 4.52, "refractive_index_at_589_nm": 2.3, "refractive_index_at_589_nm_by_polarisation": {"across c": 2.25, "along c": 2.4}, "birefringence_at_long_wavelengths": 0.077, "birefringence_at_589_nm": 0.152, "abbe_number": 6.9, "onset_of_direct_absorption_at_1_per_μm_eV": 2.97, "onset_above_band_gap_eV": 0.11, "onset_of_direct_absorption_at_10_per_μm_eV": 3.05, "direct_absorption_at_589_nm_per_μm": 0, "efficiency_of_an_ideal_solar_cell_0.5_μm_thick_by_direct_absorption_percent": 4.7}, "ground_state": {"method": "r²SCAN+rVV10", "program": "dft", "energy_above_hull_meV_per_atom": 86, "magnetic_order": "none"}, "notes_on_the_results": {"notes": ["Every transition is moved up by 0.53 eV, which makes the least direct gap 2.97 eV, as in HSE06. The band gap in HSE06 is 2.86 eV, and without phonons nothing is absorbed between the two.", "The transition across r²SCAN+rVV10's least direct gap, at the zone-boundary point k = (0, 1, 0.5), is weak: its Kane energy 2|p|²/m is 0.81 eV, as a mean over polarisations (0.37 across c and 1.7 along c). Several states lie at each end, and the Kane energy is summed over those at one end. The first transition at that point whose mean Kane energy is 1 eV or more lies 0.81 eV higher. But absorption is strong just above that gap, so the transition across the least direct gap doesn't describe the edge.", "Up to 10 eV, the mean ε₂, smoothed by 0.1 eV, has 7 peaks, of which the lowest in energy and the most prominent are 6.2 at 3.4 eV, 4.9 at 4.3 eV, 6.2 at 4.7 eV and 5.7 at 6.5 eV.", "Sunlight (AM1.5G) offers 2.6 mA/cm² above the band gap of 2.86 eV, of which a film 500 nm thick on a mirror, with no reflection at its front, absorbs 2.0 by direct transitions. With only the radiative loss of a perfect absorber with that gap, a film's efficiency would be 4.7%.", "Spin–orbit coupling, which is left out, narrows the least direct gap by 0.48 eV, and may move the onsets by as much. The Abbe number would be lower, with the edge so near to blue light. A solar cell's efficiency could be far from this one."]}, "run_times": {"this_property": ["HSE06 single point with band energies (8 atoms, 28 k-points, bands at 2 k-points): 33 s on 16 vCPUs (Intel Xeon).", "r²SCAN+rVV10 single point with independent-particle optics, 2 runs (8 atoms, 4×4×4 k-mesh): 24 s (1 k-point for the optics, 23 empty bands) and 3.2 min (59 empty bands, k·p interpolation between the k-points) on 4 vCPUs (Intel Xeon).", "Together these used 23 vCPU-minutes."]}}